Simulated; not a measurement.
{"formula": "Ca(N3)2", "space_group": "Fddd", "property": "effective masses", "method": {"name": "r²SCAN without spin–orbit coupling or phonons, as the bare bands' conductivity masses, averaged over each edge's carriers at 300 K", "program": "The DFT code and BoltzTraP2 26.3.1"}, "notes": ["A carrier's mass is the harmonic mean over directions.", "The distance to the next band is the least at one k-point, among the states within 0.1 eV of the edge.", "Values are capped at 50 mₑ. A heavier mass is only rough, and the interpolation's noise can make it far too light.", "The remaining notes are on the crystal's structure and ground state.", "r²SCAN makes azides too stable beside N₂. So an azide can seem stable though the real one would release energy by giving off N₂.", "The gap in r²SCAN is typically 20 to 30% too narrow, by our tests."], "caution": "Some of these results are doubtful; see the notes after them.", "values": {"electron_mass_mₑ": 0.9, "electron_masses_by_direction_mₑ": {"along a": 0.61, "along b": 0.77, "along c": 2.5}, "electron_density_of_states_mass_mₑ": 1.0, "effective_density_of_conduction_states_at_300_K_per_cm3": 2.5e+19, "conduction_bottom_at": "Γ", "distance_to_the_next_conduction_band_eV": 0.54, "hole_mass_mₑ": 5.0, "hole_masses_by_direction_mₑ": {"along b": 2.2, "along a": 8.0, "along c": "over 50"}, "hole_density_of_states_mass_mₑ": 13, "effective_density_of_valence_states_at_300_K_per_cm3": 1.2e+21, "valence_top_at": "Γ", "distance_to_the_next_valence_band_eV": 0.0}, "structure": {"origin_choice": 2, "cell": {"a": 5.91, "b": 11.049, "c": 11.279}, "sites": [["Ca", "8a", 0.125, 0.125, 0.125], ["N", "16g", 0.125, 0.125, 0.4995], ["N", "32h", 0.0262, 0.3067, 0.9985]], "relaxed_in": "r²SCAN", "starting_structure": "a calculated one from the Materials Project"}, "ground_state": {"method": "r²SCAN", "program": "dft", "energy_above_hull_meV_per_atom": 86, "magnetic_order": "none"}, "notes_on_the_results": {"notes": ["Holes, whose edge lies at Γ: 2.19 mₑ along b, 7.97 along a and 51 along c, with a harmonic mean of 4.98. Their density-of-states mass, with all bands and valleys, is 13.5 mₑ. At the edge's own wavevector, the next band lies 0.14 eV lower. Among the states within 0.1 eV of the edge, that vertical distance falls to zero.", "The remaining notes are on the crystal's structure and ground state.", "Learned potentials relaxed some other structures of this formula and put them higher, and DFT didn't calculate them, so one may still be lower."], "on_the_method": {"known_error": "We have no test on bands as narrow as its holes', whose masses depend strongly on the functional, and whose real carriers often hop as small polarons, while in our tests the electrons' masses of 12 semiconductors were 8% off HSE06's."}}, "run_times": {"this_property": ["r²SCAN single point with band energies, 2 runs (14 atoms, 45 k-points): 4 s (bands at 41 k-points) and 5 s (bands at 64 k-points) on 4 vCPUs (AMD EPYC).", "r²SCAN single point with band energies, 4 runs (14 atoms, 45 k-points): from 6 s to 13 s (both of those: bands at 320 k-points) on 16 vCPUs (AMD EPYC), summing to 35 s.", "BoltzTraP2, band interpolation and Boltzmann transport (14 atoms, 6 bands, 613 irreducible k-points): 33 s on 4 vCPUs (Intel Xeon).", "Together these used 12 vCPU-minutes."]}}